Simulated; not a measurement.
{"series": "On bare NiO(100), one Ni atom takes 2 of an anionic ligand", "what_changes": "the ligand", "about": "These values are gathered from the members' own records, and the series may have further members that aren't given here. A pair of members is compared in the methods that have both. The methods disagree on it if two put it in opposite orders, each by more than any stated margin, and it's otherwise too close to tell if one is within that margin. Signs are counted likewise. A percentage is null where the mean size is within the margin. Agreement between methods doesn't show that they're right.", "quantities": [{"quantity": "the energy to take up the last ligand from its acid, in eV", "methods_and_checks": ["A model of a step in thermal atomic layer etching. Materials and reagents are varied systematically, so this pair needn't be a known or workable etch. Each value is the energy of its equation's right side less the left, so a large positive one is a very unfavourable step. What isn't in square brackets is a gas. Each gas is the one written molecule, though some would condense or form dimers, as those of Al and Ga do strongly. Plane-wave PAW DFT, with no zero-point terms. Learned potentials proposed the structures, r²SCAN+rVV10 converged them, and any other method is a single point on those. RPBE has no dispersion term, so can put a state that dispersion binds, as it does a large adsorbed molecule, far too high. This sort missed our check against whether acetylacetone etches oxide powders continuously, a little or not at all, which tests only an order. Over 9 cases, the energy of an atom's whole removal from one flat face in r²SCAN+rVV10 put 7 of 20 like pairs (35%) in the measured order, where the mark was 75% and chance gives 50%. So these energies alone don't tell which oxides an acid etches. No other acid was tested. Split afterwards, 4 of 6 pairs of one valence were right, but only 3 of the other 14. The likely reason is that these energies lack the entropy of the gas that is used up, and so favour a metal that takes more ligands. With two or more ligands on the atom, one search alone can miss a far lower form. "], "members": [{"member": "CH₃COO", "note": "[Ni with 1 CH₃COO, 1 H] + CH₃COOH → [Ni with 2 CH₃COO, 2 H]. With 2 CH₃COO, a form with a ligand on a neighbouring atom may lie lower. HSE06-D3(BJ) is less sure here. Its own record lists a doubt.", "r²SCAN+rVV10": -0.97, "HSE06-D3(BJ)": -0.83, "rev-vdW-DF2": -0.72, "RPBE": 0.21, "ωB97M-V": -0.8}, {"member": "HCOO", "note": "[Ni with 1 HCOO, 1 H] + HCOOH → [Ni with 2 HCOO, 2 H]. With 2 HCOO, a form with a ligand on a neighbouring atom may lie lower. HSE06-D3(BJ) is less sure here.", "r²SCAN+rVV10": -0.87, "HSE06-D3(BJ)": -0.68, "rev-vdW-DF2": -0.78, "RPBE": 0.05, "ωB97M-V": -0.66}, {"member": "Me₂amd", "note": "[Ni with 1 Me₂amd, 1 H] + H(Me₂amd) → [Ni with 2 Me₂amd, 2 H]. With 2 Me₂amd, a form with a ligand on a neighbouring atom may lie lower. Me₂amd is N,N'-dimethylacetamidinate. HSE06-D3(BJ) is less sure here. Its own record lists a doubt.", "r²SCAN+rVV10": -1.11, "HSE06-D3(BJ)": -0.8, "rev-vdW-DF2": -1.27, "RPBE": 0.36, "ωB97M-V": -0.72}, {"member": "OCH₃", "note": "[Ni with 1 OCH₃, 1 H] + CH₃OH → [Ni with 2 OCH₃, 2 H]. With 2 OCH₃, a form with a ligand on a neighbouring atom may lie lower. In r²SCAN+rVV10 another spin of the surface lies within 0.3 eV, which the other methods didn't calculate and may prefer. By DFT, the surface with 1 OCH₃ on its Ni atom and 1 H on its O atoms is metastable by about 1.2 eV. HSE06-D3(BJ) is less sure here.", "r²SCAN+rVV10": -1.3, "HSE06-D3(BJ)": -1.27, "rev-vdW-DF2": -1.09, "RPBE": -0.37, "ωB97M-V": -1.11}, {"member": "acac", "note": "[Ni with 1 acac, 1 H] + Hacac → [Ni with 2 acac, 2 H]. With 2 acac, the Ni atom has moved 2.9 Å from its site, and is already partly removed. acac is acetylacetonate. HSE06-D3(BJ) is less sure here.", "r²SCAN+rVV10": -1.59, "HSE06-D3(BJ)": -1.42, "rev-vdW-DF2": -1.39, "ωB97M-V": -1.42}, {"member": "acnac", "note": "[Ni with 1 acnac, 1 H] + Hacnac → [Ni with 2 acnac, 2 H]. With 2 acnac, the Ni atom has moved 2.9 Å from its site, and is already partly removed. acnac is 4-iminopent-2-en-2-olate. HSE06-D3(BJ) and rev-vdW-DF2 are less sure here.", "r²SCAN+rVV10": -1.88, "HSE06-D3(BJ)": -1.59, "rev-vdW-DF2": -1.69, "RPBE": 0.05, "ωB97M-V": -1.64}, {"member": "hfac", "note": "[Ni with 1 hfac, 1 H] + Hhfac → [Ni with 2 hfac, 2 H]. With 2 hfac, the Ni atom has moved 2.9 Å from its site, and is already partly removed. hfac is hexafluoroacetylacetonate. HSE06-D3(BJ) is less sure here. Its own record lists a doubt.", "r²SCAN+rVV10": -1.53, "HSE06-D3(BJ)": -1.09, "rev-vdW-DF2": -1.43, "RPBE": -0.11}, {"member": "tfac", "note": "[Ni with 1 tfac, 1 H] + Htfac → [Ni with 2 tfac, 2 H]. With 2 tfac, the Ni atom has moved 2.9 Å from its site, and is already partly removed. tfac is trifluoroacetylacetonate. HSE06-D3(BJ) is less sure here. Its own record lists a doubt.", "r²SCAN+rVV10": -1.61, "HSE06-D3(BJ)": -1.29, "rev-vdW-DF2": -1.4, "RPBE": 0.05, "ωB97M-V": -1.45}]}, {"quantity": "the energy for the atom to leave with its ligands, in eV", "methods_and_checks": ["A model of a step in thermal atomic layer etching. Materials and reagents are varied systematically, so this pair needn't be a known or workable etch. Each value is the energy of its equation's right side less the left, so a large positive one is a very unfavourable step. What isn't in square brackets is a gas. Each gas is the one written molecule, though some would condense or form dimers, as those of Al and Ga do strongly. Plane-wave PAW DFT, with no zero-point terms. Learned potentials proposed the structures, r²SCAN+rVV10 converged them, and any other method is a single point on those. RPBE has no dispersion term, so can put a state that dispersion binds, as it does a large adsorbed molecule, far too high. This sort missed our check against whether acetylacetone etches oxide powders continuously, a little or not at all, which tests only an order. Over 9 cases, the energy of an atom's whole removal from one flat face in r²SCAN+rVV10 put 7 of 20 like pairs (35%) in the measured order, where the mark was 75% and chance gives 50%. So these energies alone don't tell which oxides an acid etches. No other acid was tested. Split afterwards, 4 of 6 pairs of one valence were right, but only 3 of the other 14. The likely reason is that these energies lack the entropy of the gas that is used up, and so favour a metal that takes more ligands. With two or more ligands on the atom, one search alone can miss a far lower form. "], "members": [{"member": "CH₃COO", "note": "[Ni with 2 CH₃COO, 2 H] → [vacancy, 2 H] + Ni(CH₃COO)₂. With 2 CH₃COO, a form with a ligand on a neighbouring atom may lie lower. In r²SCAN+rVV10 another spin of Ni(CH₃COO)₂ lies within 0.3 eV, which the other methods didn't calculate and may prefer. The Ni ion's spin changes, on which methods differ much. HSE06-D3(BJ) is less sure here. Its own record lists a doubt.", "r²SCAN+rVV10": 3.27, "HSE06-D3(BJ)": 3.28, "rev-vdW-DF2": 2.09, "RPBE": 0.56, "ωB97M-V": 3.26}, {"member": "HCOO", "note": "[Ni with 2 HCOO, 2 H] → [vacancy, 2 H] + Ni(HCOO)₂. With 2 HCOO, a form with a ligand on a neighbouring atom may lie lower. In r²SCAN+rVV10 another spin of Ni(HCOO)₂ lies within 0.3 eV, which the other methods didn't calculate and may prefer. HSE06-D3(BJ) is less sure here.", "r²SCAN+rVV10": 3.41, "HSE06-D3(BJ)": 3.21, "rev-vdW-DF2": 2.93, "RPBE": 1.25, "ωB97M-V": 3.21}, {"member": "Me₂amd", "note": "[Ni with 2 Me₂amd, 2 H] → [vacancy, 2 H] + Ni(Me₂amd)₂. With 2 Me₂amd, a form with a ligand on a neighbouring atom may lie lower. The Ni ion's spin changes, on which methods differ much. HSE06-D3(BJ) is less sure here. Its own record lists a doubt.", "r²SCAN+rVV10": 3.49, "HSE06-D3(BJ)": 3.36, "rev-vdW-DF2": 2.58, "RPBE": -0.11, "ωB97M-V": 3.3}, {"member": "OCH₃", "note": "[Ni with 2 OCH₃, 2 H] → [vacancy, 2 H] + Ni(OCH₃)₂. With 2 OCH₃, a form with a ligand on a neighbouring atom may lie lower. In r²SCAN+rVV10 another spin of the surface lies within 0.3 eV, which the other methods didn't calculate and may prefer. HSE06-D3(BJ) is less sure here.", "r²SCAN+rVV10": 3.11, "HSE06-D3(BJ)": 3.08, "rev-vdW-DF2": 2.22, "RPBE": 0.83, "ωB97M-V": 3.08}, {"member": "acac", "note": "[Ni with 2 acac, 2 H] → [vacancy, 2 H] + Ni(acac)₂. With 2 acac, the Ni atom has moved 2.9 Å from its site, and is already partly removed. In r²SCAN+rVV10 another spin of Ni(acac)₂ lies within 0.3 eV, which the other methods didn't calculate and may prefer. The Ni ion's spin changes, on which methods differ much. HSE06-D3(BJ) is less sure here.", "r²SCAN+rVV10": 2.97, "HSE06-D3(BJ)": 3.07, "rev-vdW-DF2": 1.64, "RPBE": -0.83, "ωB97M-V": 3.15}, {"member": "acnac", "note": "[Ni with 2 acnac, 2 H] → [vacancy, 2 H] + Ni(acnac)₂. With 2 acnac, the Ni atom has moved 2.9 Å from its site, and is already partly removed. The Ni ion's spin changes, on which methods differ much. HSE06-D3(BJ) and rev-vdW-DF2 are less sure here.", "r²SCAN+rVV10": 2.73, "HSE06-D3(BJ)": 2.8, "rev-vdW-DF2": 1.54, "RPBE": -1.09, "ωB97M-V": 2.83}, {"member": "hfac", "note": "[Ni with 2 hfac, 2 H] → [vacancy, 2 H] + Ni(hfac)₂. With 2 hfac, the Ni atom has moved 2.9 Å from its site, and is already partly removed. In r²SCAN+rVV10 another spin of Ni(hfac)₂ lies within 0.3 eV, which the other methods didn't calculate and may prefer. The Ni ion's spin changes, on which methods differ much. HSE06-D3(BJ) is less sure here. Its own record lists a doubt.", "r²SCAN+rVV10": 3.37, "HSE06-D3(BJ)": 2.99, "rev-vdW-DF2": 1.85, "RPBE": -1.09}, {"member": "tfac", "note": "[Ni with 2 tfac, 2 H] → [vacancy, 2 H] + Ni(tfac)₂. With 2 tfac, the Ni atom has moved 2.9 Å from its site, and is already partly removed. In r²SCAN+rVV10 another spin of Ni(tfac)₂ lies within 0.3 eV, which the other methods didn't calculate and may prefer. The Ni ion's spin changes, on which methods differ much. HSE06-D3(BJ) is less sure here. Its own record lists a doubt.", "r²SCAN+rVV10": 3.24, "HSE06-D3(BJ)": 3.07, "rev-vdW-DF2": 1.75, "RPBE": -1.17, "ωB97M-V": 3.42}], "agreement": {"margin": 0.03, "all methods but RPBE": {"on_each_member's_sign": {"agree": 8, "disagree": 0}, "on_each_pair's_order": {"agree": 15, "disagree": 12, "too_close_to_tell": 1}}, "all methods": {"on_each_member's_sign": {"agree": 3, "disagree": 5}, "on_each_pair's_order": {"agree": 11, "disagree": 16, "too_close_to_tell": 1}}, "HSE06-D3(BJ) against r²SCAN+rVV10": {"on_each_member's_sign": {"agree": 8, "disagree": 0}, "on_each_pair's_order": {"agree": 19, "disagree": 5, "too_close_to_tell": 4}, "mean_difference": -0.0913, "mean_absolute_difference_as_percent_of_the_mean_size": 4.3, "mean_absolute_difference_in_changes_between_members_as_percent_of_their_mean_size": 64.2}, "rev-vdW-DF2 against r²SCAN+rVV10": {"on_each_member's_sign": {"agree": 8, "disagree": 0}, "on_each_pair's_order": {"agree": 22, "disagree": 5, "too_close_to_tell": 1}, "mean_difference": -1.12, "mean_absolute_difference_as_percent_of_the_mean_size": 35.1, "mean_absolute_difference_in_changes_between_members_as_percent_of_their_mean_size": 138.7}, "ωB97M-V against r²SCAN+rVV10": {"on_each_member's_sign": {"agree": 7, "disagree": 0}, "on_each_pair's_order": {"agree": 16, "disagree": 4, "too_close_to_tell": 1}, "mean_difference": 0.00429, "mean_absolute_difference_as_percent_of_the_mean_size": 4.0, "mean_absolute_difference_in_changes_between_members_as_percent_of_their_mean_size": 60.5}, "RPBE against r²SCAN+rVV10": {"on_each_member's_sign": {"agree": 3, "disagree": 5}, "on_each_pair's_order": {"agree": 16, "disagree": 10, "too_close_to_tell": 2}, "mean_difference": -3.41, "mean_absolute_difference_as_percent_of_the_mean_size": 106.4, "mean_absolute_difference_in_changes_between_members_as_percent_of_their_mean_size": 363.5}}}, {"quantity": "the energy of the whole removal from this site, in eV", "methods_and_checks": ["A model of a step in thermal atomic layer etching. Materials and reagents are varied systematically, so this pair needn't be a known or workable etch. Each value is the energy of its equation's right side less the left, so a large positive one is a very unfavourable step. What isn't in square brackets is a gas. Each gas is the one written molecule, though some would condense or form dimers, as those of Al and Ga do strongly. Plane-wave PAW DFT, with no zero-point terms. Learned potentials proposed the structures, r²SCAN+rVV10 converged them, and any other method is a single point on those. RPBE has no dispersion term, so can put a state that dispersion binds, as it does a large adsorbed molecule, far too high. This sort missed our check against whether acetylacetone etches oxide powders continuously, a little or not at all, which tests only an order. Over 9 cases, the energy of an atom's whole removal from one flat face in r²SCAN+rVV10 put 7 of 20 like pairs (35%) in the measured order, where the mark was 75% and chance gives 50%. So these energies alone don't tell which oxides an acid etches. No other acid was tested. Split afterwards, 4 of 6 pairs of one valence were right, but only 3 of the other 14. The likely reason is that these energies lack the entropy of the gas that is used up, and so favour a metal that takes more ligands. With two or more ligands on the atom, one search alone can miss a far lower form. "], "members": [{"member": "CH₃COO", "note": "[surface] + 2 CH₃COOH → [vacancy, 2 H] + Ni(CH₃COO)₂. In r²SCAN+rVV10 another spin of Ni(CH₃COO)₂ lies within 0.3 eV, which the other methods didn't calculate and may prefer. The Ni ion's spin changes, on which methods differ much. HSE06-D3(BJ) is less sure here. Its own record lists a doubt.", "r²SCAN+rVV10": 0.85, "HSE06-D3(BJ)": 1.13, "rev-vdW-DF2": 0.12, "RPBE": 0.29, "ωB97M-V": 1.11}, {"member": "HCOO", "note": "[surface] + 2 HCOOH → [vacancy, 2 H] + Ni(HCOO)₂. In r²SCAN+rVV10 another spin of Ni(HCOO)₂ lies within 0.3 eV, which the other methods didn't calculate and may prefer. HSE06-D3(BJ) is less sure here.", "r²SCAN+rVV10": 1.03, "HSE06-D3(BJ)": 1.17, "rev-vdW-DF2": 0.85, "RPBE": 0.74, "ωB97M-V": 1.16}, {"member": "Me₂amd", "note": "[surface] + 2 H(Me₂amd) → [vacancy, 2 H] + Ni(Me₂amd)₂. The Ni ion's spin changes, on which methods differ much. HSE06-D3(BJ) is less sure here. Its own record lists a doubt.", "r²SCAN+rVV10": 1.0, "HSE06-D3(BJ)": 1.3, "rev-vdW-DF2": 0.1, "RPBE": 0.44, "ωB97M-V": 1.36}, {"member": "OCH₃", "note": "[surface] + 2 CH₃OH → [vacancy, 2 H] + Ni(OCH₃)₂. HSE06-D3(BJ) is less sure here.", "r²SCAN+rVV10": 2.09, "HSE06-D3(BJ)": 2.29, "rev-vdW-DF2": 1.27, "RPBE": 1.19, "ωB97M-V": 2.42}, {"member": "acac", "note": "[surface] + 2 Hacac → [vacancy, 2 H] + Ni(acac)₂. In r²SCAN+rVV10 another spin of Ni(acac)₂ lies within 0.3 eV, which the other methods didn't calculate and may prefer. The Ni ion's spin changes, on which methods differ much. HSE06-D3(BJ) is less sure here.", "r²SCAN+rVV10": -0.03, "HSE06-D3(BJ)": 0.43, "rev-vdW-DF2": -0.7, "RPBE": -0.39, "ωB97M-V": 0.33}, {"member": "acnac", "note": "[surface] + 2 Hacnac → [vacancy, 2 H] + Ni(acnac)₂. The Ni ion's spin changes, on which methods differ much. HSE06-D3(BJ) is less sure here.", "r²SCAN+rVV10": -0.36, "HSE06-D3(BJ)": 0.11, "rev-vdW-DF2": -1.08, "RPBE": -0.66, "ωB97M-V": 0.09}, {"member": "hfac", "note": "[surface] + 2 Hhfac → [vacancy, 2 H] + Ni(hfac)₂. In r²SCAN+rVV10 another spin of Ni(hfac)₂ lies within 0.3 eV, which the other methods didn't calculate and may prefer. The Ni ion's spin changes, on which methods differ much. HSE06-D3(BJ) is less sure here. Its own record lists a doubt.", "r²SCAN+rVV10": -0.24, "HSE06-D3(BJ)": 0.24, "rev-vdW-DF2": -0.89, "RPBE": -0.55, "ωB97M-V": 0.21}, {"member": "tfac", "note": "[surface] + 2 Htfac → [vacancy, 2 H] + Ni(tfac)₂. In r²SCAN+rVV10 another spin of Ni(tfac)₂ lies within 0.3 eV, which the other methods didn't calculate and may prefer. The Ni ion's spin changes, on which methods differ much. HSE06-D3(BJ) is less sure here. Its own record lists a doubt.", "r²SCAN+rVV10": -0.09, "HSE06-D3(BJ)": 0.37, "rev-vdW-DF2": -0.75, "RPBE": -0.42, "ωB97M-V": 0.28}], "agreement": {"margin": 0.03, "all methods but RPBE": {"on_each_member's_sign": {"agree": 4, "disagree": 4}, "on_each_pair's_order": {"agree": 26, "disagree": 1, "too_close_to_tell": 1}}, "all methods": {"on_each_member's_sign": {"agree": 4, "disagree": 4}, "on_each_pair's_order": {"agree": 25, "disagree": 1, "too_close_to_tell": 2}}, "HSE06-D3(BJ) against r²SCAN+rVV10": {"on_each_member's_sign": {"agree": 4, "disagree": 3, "too_close_to_tell": 1}, "on_each_pair's_order": {"agree": 27, "disagree": 0, "too_close_to_tell": 1}, "mean_difference": 0.349, "mean_absolute_difference_as_percent_of_the_mean_size": 49.0, "mean_absolute_difference_in_changes_between_members_as_percent_of_their_mean_size": 16.0}, "rev-vdW-DF2 against r²SCAN+rVV10": {"on_each_member's_sign": {"agree": 7, "disagree": 0, "too_close_to_tell": 1}, "on_each_pair's_order": {"agree": 26, "disagree": 0, "too_close_to_tell": 2}, "mean_difference": -0.666, "mean_absolute_difference_as_percent_of_the_mean_size": 93.7, "mean_absolute_difference_in_changes_between_members_as_percent_of_their_mean_size": 22.2}, "ωB97M-V against r²SCAN+rVV10": {"on_each_member's_sign": {"agree": 4, "disagree": 3, "too_close_to_tell": 1}, "on_each_pair's_order": {"agree": 27, "disagree": 0, "too_close_to_tell": 1}, "mean_difference": 0.339, "mean_absolute_difference_as_percent_of_the_mean_size": 47.6, "mean_absolute_difference_in_changes_between_members_as_percent_of_their_mean_size": 12.0}, "RPBE against r²SCAN+rVV10": {"on_each_member's_sign": {"agree": 7, "disagree": 0, "too_close_to_tell": 1}, "on_each_pair's_order": {"agree": 26, "disagree": 0, "too_close_to_tell": 2}, "mean_difference": -0.451, "mean_absolute_difference_as_percent_of_the_mean_size": 63.4, "mean_absolute_difference_in_changes_between_members_as_percent_of_their_mean_size": 23.0}}}, {"quantity": "the energy of the whole removal from the bulk crystal, in eV", "methods_and_checks": ["A model of a step in thermal atomic layer etching. Materials and reagents are varied systematically, so this pair needn't be a known or workable etch. Each value is the energy of its equation's right side less the left, so a large positive one is a very unfavourable step. What isn't in square brackets is a gas. Each gas is the one written molecule, though some would condense or form dimers, as those of Al and Ga do strongly. Plane-wave PAW DFT, with no zero-point terms. Learned potentials proposed the structures, r²SCAN+rVV10 converged them, and any other method is a single point on those. RPBE has no dispersion term, so can put a state that dispersion binds, as it does a large adsorbed molecule, far too high. This sort missed our check against whether acetylacetone etches oxide powders continuously, a little or not at all, which tests only an order. Over 9 cases, the energy of an atom's whole removal from one flat face in r²SCAN+rVV10 put 7 of 20 like pairs (35%) in the measured order, where the mark was 75% and chance gives 50%. So these energies alone don't tell which oxides an acid etches. No other acid was tested. Split afterwards, 4 of 6 pairs of one valence were right, but only 3 of the other 14. The likely reason is that these energies lack the entropy of the gas that is used up, and so favour a metal that takes more ligands. With two or more ligands on the atom, one search alone can miss a far lower form. "], "members": [{"member": "CH₃COO", "note": "[Ni's share of the crystal] + 2 CH₃COOH → Ni(CH₃COO)₂ + H₂O. In r²SCAN+rVV10 another spin of Ni(CH₃COO)₂ lies within 0.3 eV, which the other methods didn't calculate and may prefer. The Ni ion's spin changes, on which methods differ much. Its own record lists a doubt.", "r²SCAN+rVV10": 1.27, "HSE06-D3(BJ)": 1.34, "rev-vdW-DF2": 0.45, "RPBE": -0.01, "ωB97M-V": 1.36}, {"member": "HCOO", "note": "[Ni's share of the crystal] + 2 HCOOH → Ni(HCOO)₂ + H₂O. In r²SCAN+rVV10 another spin of Ni(HCOO)₂ lies within 0.3 eV, which the other methods didn't calculate and may prefer.", "r²SCAN+rVV10": 1.44, "HSE06-D3(BJ)": 1.38, "rev-vdW-DF2": 1.18, "RPBE": 0.43, "ωB97M-V": 1.41}, {"member": "Me₂amd", "note": "[Ni's share of the crystal] + 2 H(Me₂amd) → Ni(Me₂amd)₂ + H₂O. The Ni ion's spin changes, on which methods differ much. Its own record lists a doubt.", "r²SCAN+rVV10": 1.42, "HSE06-D3(BJ)": 1.5, "rev-vdW-DF2": 0.43, "RPBE": 0.14, "ωB97M-V": 1.61}, {"member": "OCH₃", "note": "[Ni's share of the crystal] + 2 CH₃OH → Ni(OCH₃)₂ + H₂O.", "r²SCAN+rVV10": 2.51, "HSE06-D3(BJ)": 2.49, "rev-vdW-DF2": 1.6, "RPBE": 0.89, "ωB97M-V": 2.67}, {"member": "acac", "note": "[Ni's share of the crystal] + 2 Hacac → Ni(acac)₂ + H₂O. In r²SCAN+rVV10 another spin of Ni(acac)₂ lies within 0.3 eV, which the other methods didn't calculate and may prefer. The Ni ion's spin changes, on which methods differ much.", "r²SCAN+rVV10": 0.39, "HSE06-D3(BJ)": 0.63, "rev-vdW-DF2": -0.37, "RPBE": -0.69, "ωB97M-V": 0.58}, {"member": "acnac", "note": "[Ni's share of the crystal] + 2 Hacnac → Ni(acnac)₂ + H₂O. The Ni ion's spin changes, on which methods differ much.", "r²SCAN+rVV10": 0.06, "HSE06-D3(BJ)": 0.31, "rev-vdW-DF2": -0.75, "RPBE": -0.96, "ωB97M-V": 0.34}, {"member": "hfac", "note": "[Ni's share of the crystal] + 2 Hhfac → Ni(hfac)₂ + H₂O. In r²SCAN+rVV10 another spin of Ni(hfac)₂ lies within 0.3 eV, which the other methods didn't calculate and may prefer. The Ni ion's spin changes, on which methods differ much. Its own record lists a doubt.", "r²SCAN+rVV10": 0.18, "HSE06-D3(BJ)": 0.45, "rev-vdW-DF2": -0.57, "RPBE": -0.85, "ωB97M-V": 0.45}, {"member": "tfac", "note": "[Ni's share of the crystal] + 2 Htfac → Ni(tfac)₂ + H₂O. In r²SCAN+rVV10 another spin of Ni(tfac)₂ lies within 0.3 eV, which the other methods didn't calculate and may prefer. The Ni ion's spin changes, on which methods differ much. Its own record lists a doubt.", "r²SCAN+rVV10": 0.33, "HSE06-D3(BJ)": 0.57, "rev-vdW-DF2": -0.42, "RPBE": -0.72, "ωB97M-V": 0.53}], "agreement": {"margin": 0.03, "all methods but RPBE": {"on_each_member's_sign": {"agree": 4, "disagree": 4}, "on_each_pair's_order": {"agree": 26, "disagree": 1, "too_close_to_tell": 1}}, "all methods": {"on_each_member's_sign": {"agree": 3, "disagree": 4, "too_close_to_tell": 1}, "on_each_pair's_order": {"agree": 25, "disagree": 1, "too_close_to_tell": 2}}, "HSE06-D3(BJ) against r²SCAN+rVV10": {"on_each_member's_sign": {"agree": 8, "disagree": 0}, "on_each_pair's_order": {"agree": 27, "disagree": 0, "too_close_to_tell": 1}, "mean_difference": 0.134, "mean_absolute_difference_as_percent_of_the_mean_size": 16.2, "mean_absolute_difference_in_changes_between_members_as_percent_of_their_mean_size": 15.7}, "rev-vdW-DF2 against r²SCAN+rVV10": {"on_each_member's_sign": {"agree": 4, "disagree": 4}, "on_each_pair's_order": {"agree": 26, "disagree": 0, "too_close_to_tell": 2}, "mean_difference": -0.756, "mean_absolute_difference_as_percent_of_the_mean_size": 79.6, "mean_absolute_difference_in_changes_between_members_as_percent_of_their_mean_size": 22.4}, "ωB97M-V against r²SCAN+rVV10": {"on_each_member's_sign": {"agree": 8, "disagree": 0}, "on_each_pair's_order": {"agree": 27, "disagree": 0, "too_close_to_tell": 1}, "mean_difference": 0.169, "mean_absolute_difference_as_percent_of_the_mean_size": 18.6, "mean_absolute_difference_in_changes_between_members_as_percent_of_their_mean_size": 11.6}, "RPBE against r²SCAN+rVV10": {"on_each_member's_sign": {"agree": 3, "disagree": 4, "too_close_to_tell": 1}, "on_each_pair's_order": {"agree": 26, "disagree": 0, "too_close_to_tell": 2}, "mean_difference": -1.17, "mean_absolute_difference_as_percent_of_the_mean_size": 123.3, "mean_absolute_difference_in_changes_between_members_as_percent_of_their_mean_size": 23.0}}}]}